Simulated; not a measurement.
{"material": "amorphous La₂Si₂O₇", "defect": "Ta in place of La", "method": "These results are calculated by density functional theory, in the hybrid HSE06 unless a key names another functional. The film is modelled by 6 periodic cells, with no surface, which were chosen from 8 for a low energy, a wide gap and few dangling bonds. First the learned potential PET-MAD-S 1.6 quenched them from the melt at about 70 K/ps, with springs to keep hot anions from pairing. r²SCAN then aged each by keeping whichever of over 100 local disturbances lowered it, and r²SCAN+rVV10 relaxed it to zero stress. Plain r²SCAN then relaxed its atoms once more. Each site is a random La atom of a cell. The film only relaxes about the defect, and isn't melted or annealed with it, so an impurity that was there during growth may be bonded otherwise. Our plane-wave PAW DFT code relaxed each charge at fixed volume and spin, first in r²SCAN (500 eV) from distorted starts and from the neighbouring charges' structures, and then in HSE06 (450 eV) from the best of those, at Γ. Spin–orbit coupling and zero-point motion are left out. Charged cells have Kumagai and Oba's correction, and vertical levels that of Gake et al., both in our own code, with the film's dielectric constants from perturbation theory in r²SCAN, at Γ in one to three of its cells.", "known_error": "In our tests, mostly on vacancies, H and main-group guests in oxides and nitrides, a site's thermodynamic level in HSE06 moved by 0.05 eV in VASP at the same structures (root mean square), by 0.2 in a cell four times as large, and by 0.2 with 60% more starts, which moved a mean of six sites by 0.1. Most hardly moved, and a few by 1 eV or more. Those starts moved HSE06's vertical levels by 0.4 eV, and formation energies in both HSE06 and r²SCAN by 0.2, apart from two sites in Si₃N₄. Where we compared them, HSE06's gaps of such cells lay from about 1.5 eV under measured ones (SiO₂ and AlN) to about 1 over (Nb₂O₅), so whether a level near an edge is in a real film's gap isn't settled.", "check_against_measurements": "In HSE06, eleven vertical levels in amorphous oxides were 0.9 eV from measured absorption, photoemission and detrapping energies (root mean square), which misses our bar of 0.6, though an absorption also has the attraction that these leave out. The error in a change was 1.2 eV, against 2.1 for predicting none. HSE06's thermodynamic levels in two silicate glasses failed against redox potentials in melts: under 80% of pairs were in order, and changes were worse than predicting none. A melt compensates each charge and these cells don't, and the errors follow the defect's charge, by about 1 eV for each unit.", "definitions": "A level is the Fermi level at which two relaxed charges are equal in energy, whatever barrier lies between them. A vertical level keeps the atoms of its first charge, and has no attraction between electron and hole. Each method's edges are its own highest filled and lowest empty levels of the same cell with nothing added. They can be tail states, and they and the film's own traps can lie on the miscoordinated atoms that a fast quench leaves. U is the level at which a charge gains an electron less that at which it loses one. It is given only at sites where every carrier is on or beside the defect, and the spin on the Ta changes in both steps with no bond between anions made or broken, so its mean needn't be the difference of the mean levels. A carrier counts as spread if under about half of it lies in a sphere of 15 atoms' volume. So small a cell can't hold a shallow, hydrogen-like state. A state with no unpaired electron is spin-restricted. Each method has its own state of each charge, which is the lowest that it found, except that one with a spread carrier has to be 0.7 eV lower to count, and one with a carrier trapped elsewhere 0.5 eV. Charges that weren't tried can be lower, as the film itself can trap further carriers. A bond is any contact within 0.45 Å of the covalent radii's sum that no third atom bridges at over 80°. Formation energies have the Fermi level at the method's own valence edge, and exchange atoms with bcc Ta and double hcp La. They leave out what the glass itself gained, where undoing the defect shows a gain. If the Ta held all the change, its formal valence would be the charge plus 3. An atom's spin or share is that in its Voronoi cell.", "charges_tried": ["+2", "+1", "0", "−1"], "site": "5 of 6", "place_angstrom": [6.3, 6.34, 0.72], "bonds_of_the_La_that_was_there_in_r2scan": "O at 2.37, O at 2.40, O at 2.45, O at 2.49, O at 2.50, O at 2.56, O at 3.15, O at 3.17 Å", "the_host_cells_atoms_by_number_of_bonds_in_r2scan": {"La": {"7": 4, "8": 13, "9": 3}, "O": {"2": 2, "3": 37, "4": 31}, "Si": {"4": 20}}, "structure_before_relaxing_made_from_the_r2scan_host": {"lattice_angstrom": [[11.786, 0.058, 0.11], [0.051, 11.281, -0.24], [0.107, -0.241, 11.636]], "positions_angstrom": {"La1": [4.78, 4.21, 3.66], "La2": [4.64, 8.33, 8.77], "La3": [4.33, 10.48, 3.99], "La4": [0.31, 7.92, 4.21], "La5": [5.18, 3.74, 9.41], "La6": [7.48, 11.22, 8.01], "La7": [5.59, -0.11, 11.48], "La8": [0.71, 4.44, 2.29], "La9": [8.58, 6.7, 8.09], "La10": [9.68, 0.58, 11.57], "La11": [11.52, 8.8, 8.54], "La12": [2.45, 5.19, 6.98], "La13": [11.77, 4.0, 9.86], "La14": [10.41, 7.96, 0.88], "La15": [2.99, 0.35, 8.51], "La16": [12.07, 11.17, 2.31], "La17": [8.87, 5.41, 3.88], "La18": [8.49, 3.2, 6.7], "La19": [7.99, 10.57, 2.6], "O20": [4.79, 10.36, 1.65], "O21": [6.49, 4.02, 1.76], "O22": [2.78, 7.4, 10.29], "O23": [6.23, 8.9, 3.96], "O24": [8.56, 5.87, 1.37], "O25": [8.06, 9.65, 6.59], "O26": [0.55, 6.13, 5.84], "O27": [2.44, 9.76, 0.33], "O28": [11.92, 0.78, 7.49], "O29": [6.97, 8.13, 9.32], "O30": [4.5, 5.45, 10.89], "O31": [4.48, 1.74, 5.13], "O32": [2.77, 1.44, 0.52], "O33": [9.53, 3.14, 4.54], "O34": [11.97, 8.89, 2.26], "O35": [10.41, 8.49, 6.34], "O36": [2.8, 3.29, 2.46], "O37": [3.59, 2.59, 7.53], "O38": [2.21, 9.66, 9.34], "O39": [0.2, 4.15, 7.41], "O40": [1.77, 1.69, 9.85], "O41": [11.02, 6.5, 8.27], "O42": [6.56, 6.21, 3.85], "O43": [0.2, 0.73, 0.2], "O44": [4.75, 5.94, 8.18], "O45": [3.5, 8.15, 1.96], "O46": [9.35, 1.18, 7.39], "O47": [9.44, 8.17, 9.94], "O48": [12.16, 8.43, 10.85], "O49": [7.64, 8.42, 0.37], "O50": [4.57, 5.13, 5.78], "O51": [6.71, 3.13, 4.75], "O52": [9.6, 1.11, 2.65], "O53": [2.24, 4.91, 9.64], "O54": [4.41, 5.82, 2.05], "O55": [9.76, 5.34, 6.28], "O56": [11.77, 2.39, 3.24], "O57": [9.77, 10.25, 0.97], "O58": [2.67, 7.62, 7.2], "O59": [8.24, 7.52, 5.2], "O60": [10.84, 5.45, 0.23], "O61": [4.05, 9.81, 6.74], "O62": [7.81, 10.37, 10.43], "O63": [10.66, 1.94, 9.59], "O64": [0.79, 3.28, 0.23], "O65": [5.9, 7.36, 6.23], "O66": [2.18, 6.11, 0.66], "O67": [10.77, 6.39, 3.15], "O68": [6.58, 1.52, 6.77], "O69": [6.47, 0.42, 4.32], "O70": [4.89, 1.89, 2.09], "O71": [7.13, 4.95, 10.31], "O72": [6.96, 5.07, 7.14], "O73": [2.68, 8.84, 4.7], "O74": [7.47, 2.58, 9.24], "O75": [2.68, 0.6, 3.01], "O76": [1.42, 9.88, 6.72], "O77": [2.5, 3.5, 5.28], "O78": [9.9, 3.74, 2.1], "O79": [10.26, 10.76, 8.91], "O80": [7.21, 1.38, 1.05], "O81": [5.1, -0.34, 9.29], "O82": [2.03, 6.26, 3.23], "O83": [5.51, 2.39, 11.3], "O84": [0.24, 10.82, 4.57], "O85": [9.04, 3.42, 11.34], "O86": [2.29, 0.83, 6.03], "O87": [9.29, 4.47, 8.9], "O88": [9.38, 9.58, 4.1], "O89": [4.91, 8.66, 11.22], "Si90": [6.12, 2.6, 1.15], "Si91": [6.63, 7.56, 4.73], "Si92": [2.94, 5.83, 10.77], "Si93": [0.93, 11.26, 5.9], "Si94": [3.02, 6.6, 2.03], "Si95": [10.56, 0.88, 8.4], "Si96": [10.17, 2.49, 3.23], "Si97": [5.58, 5.83, 6.78], "Si98": [6.15, 1.7, 5.23], "Si99": [3.16, 2.26, 5.98], "Si100": [2.76, 8.93, 6.3], "Si101": [3.22, 1.8, 2.07], "Si102": [3.91, 9.25, 0.87], "Si103": [1.92, 8.78, 10.65], "Si104": [1.44, 1.59, 11.42], "Si105": [9.08, 8.95, 5.56], "Si106": [8.24, 3.81, 9.94], "Si107": [8.0, 8.72, 10.49], "Si108": [11.24, 5.53, 6.93], "Si109": [9.53, 4.71, 0.82], "Ta110": [6.3, 6.34, 0.72]}}, "gap_in_hse06_ev": 5.53, "gap_in_r2scan_ev": 4.51, "levels": [{"charges": "+2/+1", "above_valence_edge_in_hse06_ev": 3.56, "below_conduction_edge_in_hse06_ev": 1.97, "above_valence_edge_in_r2scan_ev": 3.08}, {"charges": "+1/0", "above_valence_edge_in_hse06_ev": 4.91, "below_conduction_edge_in_hse06_ev": 0.62, "above_valence_edge_in_r2scan_ev": 4.18}, {"charges": "0/−1", "above_valence_edge_in_hse06_ev": 4.66, "below_conduction_edge_in_hse06_ev": 0.87, "above_valence_edge_in_r2scan_ev": 4.02}, {"charges": "+1/−1", "above_valence_edge_in_hse06_ev": 4.78, "below_conduction_edge_in_hse06_ev": 0.75, "above_valence_edge_in_r2scan_ev": 4.1}], "vertical_levels": [{"from_charge": "+2", "to_charge": "+1", "above_valence_edge_in_hse06_ev": 4.76, "below_conduction_edge_in_hse06_ev": 0.77}, {"from_charge": "+1", "to_charge": "+2", "above_valence_edge_in_hse06_ev": 2.32, "below_conduction_edge_in_hse06_ev": 3.21}, {"from_charge": "0", "to_charge": "+1", "above_valence_edge_in_hse06_ev": 3.04, "below_conduction_edge_in_hse06_ev": 2.49}, {"from_charge": "−1", "to_charge": "0", "above_valence_edge_in_hse06_ev": 3.06, "below_conduction_edge_in_hse06_ev": 2.47}], "u_by_charge_in_hse06_ev": {"+1": 1.35, "0": -0.25}, "states_in_hse06": [{"charge": "+2", "unpaired_electrons": 0, "lowest_of_the_charges_tried_at_fermi_levels": "below 3.56 eV", "formation_energy_in_r2scan_ev": -1.08, "correction_included_in_hse06_ev": 0.27, "bonds_of_the_added_Ta": "O at 1.89, O at 1.97, O at 2.00, O at 2.04, O at 2.06, O at 2.08 Å", "unpaired_electrons_tried_in_either_method": [0], "starts": {"HSE06": 1, "r²SCAN": 8}, "largest_force_ev_per_angstrom": 0.033, "relaxed_positions_of_atoms_that_moved_over_0.15_angstrom": {"La1": [4.92, 4.36, 3.66], "La3": [4.46, 10.37, 3.84], "La4": [0.64, 7.73, 4.04], "La5": [5.15, 3.78, 9.25], "La6": [7.7, 10.78, 7.83], "La8": [0.87, 4.45, 2.18], "La9": [8.56, 6.52, 8.35], "La10": [9.58, 0.32, 11.81], "La11": [11.55, 8.83, 8.3], "La12": [2.47, 5.35, 6.69], "La13": [11.91, 3.87, 9.91], "La16": [12.45, 11.35, 2.6], "La17": [9.25, 5.47, 4.0], "La18": [8.35, 3.08, 6.76], "La19": [8.36, 10.57, 3.23], "O20": [4.56, 10.54, 1.5], "O21": [6.4, 4.15, 1.39], "O23": [6.37, 8.85, 4.04], "O24": [8.36, 5.82, 1.21], "O25": [9.04, 8.71, 7.47], "O26": [0.32, 5.79, 5.47], "O27": [2.22, 9.61, 0.3], "O28": [11.76, 1.03, 7.71], "O29": [6.86, 8.06, 9.22], "O30": [4.85, 5.66, 10.93], "O31": [4.49, 1.32, 5.43], "O32": [2.68, 1.34, 0.72], "O34": [11.74, 9.17, 2.47], "O35": [10.98, 8.7, 5.79], "O36": [2.97, 3.43, 2.41], "O37": [3.75, 2.67, 7.6], "O39": [0.37, 4.28, 7.5], "O40": [1.74, 1.43, 9.98], "O41": [11.01, 6.61, 8.03], "O42": [6.96, 6.12, 4.03], "O43": [0.12, 0.67, 0.45], "O44": [4.58, 6.13, 8.0], "O46": [9.2, 1.21, 7.84], "O47": [9.16, 7.77, 10.39], "O48": [12.11, 8.32, 10.66], "O49": [6.87, 7.79, 0.18], "O50": [4.65, 5.59, 5.56], "O51": [6.46, 3.06, 4.92], "O53": [2.65, 4.7, 9.8], "O54": [4.99, 6.18, 1.87], "O55": [9.67, 5.17, 6.39], "O56": [11.79, 2.57, 3.23], "O57": [9.2, 9.89, 1.22], "O58": [2.06, 7.74, 6.7], "O59": [8.63, 7.8, 4.94], "O61": [3.91, 9.72, 6.7], "O62": [7.7, 10.07, 10.59], "O63": [10.65, 1.9, 9.97], "O65": [6.42, 7.35, 6.34], "O66": [2.55, 6.08, 0.7], "O67": [10.99, 6.4, 2.83], "O68": [6.82, 1.16, 6.65], "O69": [6.43, 0.45, 4.1], "O70": [4.99, 2.01, 2.03], "O71": [7.22, 4.98, 10.45], "O72": [6.75, 4.92, 7.34], "O73": [2.44, 9.32, 4.54], "O74": [7.32, 2.7, 9.23], "O75": [2.86, 0.82, 3.23], "O76": [1.34, 10.25, 6.74], "O77": [3.0, 3.57, 5.22], "O79": [10.29, 10.71, 9.11], "O80": [7.21, 1.52, 0.78], "O81": [5.21, -0.42, 9.12], "O82": [2.62, 6.15, 3.26], "O83": [5.31, 2.4, 11.16], "O84": [-0.02, 11.47, 4.7], "O85": [8.93, 3.32, 11.44], "O86": [2.1, 1.22, 6.25], "O87": [9.37, 4.33, 9.02], "O88": [8.76, 10.33, 5.53], "O89": [4.7, 8.92, 11.04], "Si90": [6.05, 2.65, 0.91], "Si91": [6.96, 7.56, 4.76], "Si92": [3.21, 5.82, 10.78], "Si93": [0.74, 11.66, 6.04], "Si94": [3.43, 6.67, 1.99], "Si95": [10.5, 0.91, 8.73], "Si98": [6.12, 1.53, 5.25], "Si99": [3.32, 2.28, 6.07], "Si100": [2.5, 9.18, 6.15], "Si101": [3.34, 1.89, 2.12], "Si102": [3.77, 9.37, 0.76], "Si103": [1.87, 8.67, 10.54], "Si104": [1.38, 1.44, 11.54], "Si105": [9.41, 8.91, 5.91], "Si107": [7.7, 8.44, 10.57], "Ta110": [6.43, 5.98, 0.5]}}, {"charge": "+1", "unpaired_electrons": 1, "carriers": "on or beside the defect", "lowest_of_the_charges_tried_at_fermi_levels": "above 3.56 eV and below 4.78 eV", "formation_energy_in_r2scan_ev": 2.0, "correction_included_in_hse06_ev": 0.01, "bonds_of_the_added_Ta": "O at 1.92, O at 2.07, O at 2.10, O at 2.10, O at 2.12, O at 2.23 Å", "atoms_with_most_spin": [{"atom": "Ta110", "spin": 0.76}], "unpaired_electrons_tried_in_either_method": [1], "starts": {"HSE06": 1, "r²SCAN": 11}, "largest_force_ev_per_angstrom": 0.038, "relaxed_positions_of_atoms_that_moved_over_0.15_angstrom": {"La1": [4.92, 4.37, 3.65], "La3": [4.45, 10.39, 3.87], "La4": [0.62, 7.73, 4.05], "La5": [5.19, 3.82, 9.28], "La6": [7.7, 10.8, 7.85], "La8": [0.85, 4.46, 2.18], "La9": [8.53, 6.51, 8.37], "La10": [9.57, 0.34, 11.81], "La11": [11.52, 8.81, 8.33], "La12": [2.46, 5.33, 6.75], "La13": [11.88, 3.89, 9.91], "La16": [12.45, 11.34, 2.58], "La17": [9.18, 5.46, 3.93], "La18": [8.37, 3.09, 6.76], "La19": [8.36, 10.56, 3.23], "O20": [4.57, 10.51, 1.54], "O21": [6.38, 4.15, 1.38], "O23": [6.35, 8.86, 4.06], "O25": [9.01, 8.7, 7.47], "O26": [0.36, 5.82, 5.53], "O27": [2.21, 9.65, 0.33], "O28": [11.77, 1.03, 7.7], "O30": [4.77, 5.66, 10.92], "O31": [4.5, 1.36, 5.43], "O32": [2.66, 1.34, 0.73], "O34": [11.71, 9.17, 2.48], "O35": [10.97, 8.69, 5.82], "O36": [2.96, 3.42, 2.43], "O37": [3.76, 2.68, 7.61], "O39": [0.32, 4.25, 7.49], "O40": [1.74, 1.42, 9.98], "O41": [10.99, 6.59, 8.06], "O42": [6.92, 6.13, 4.07], "O43": [0.11, 0.67, 0.44], "O44": [4.6, 6.13, 8.02], "O46": [9.21, 1.22, 7.82], "O47": [9.21, 7.82, 10.34], "O48": [12.09, 8.37, 10.69], "O49": [6.95, 7.88, 0.2], "O50": [4.62, 5.59, 5.58], "O51": [6.5, 3.07, 4.91], "O53": [2.56, 4.75, 9.76], "O54": [4.88, 6.12, 1.96], "O55": [9.66, 5.2, 6.36], "O57": [9.19, 9.91, 1.21], "O58": [2.1, 7.74, 6.8], "O59": [8.61, 7.81, 4.93], "O61": [3.92, 9.73, 6.73], "O62": [7.73, 10.11, 10.57], "O63": [10.65, 1.89, 9.97], "O65": [6.4, 7.37, 6.36], "O66": [2.47, 6.07, 0.7], "O67": [11.0, 6.39, 2.87], "O68": [6.82, 1.17, 6.66], "O69": [6.43, 0.45, 4.1], "O70": [4.99, 2.0, 2.01], "O71": [7.26, 5.01, 10.38], "O72": [6.74, 4.92, 7.32], "O73": [2.47, 9.27, 4.59], "O74": [7.34, 2.7, 9.24], "O75": [2.86, 0.81, 3.23], "O76": [1.34, 10.23, 6.76], "O77": [2.96, 3.58, 5.24], "O79": [10.28, 10.71, 9.08], "O80": [7.21, 1.54, 0.77], "O81": [5.22, -0.42, 9.15], "O82": [2.49, 6.16, 3.24], "O83": [5.3, 2.38, 11.14], "O84": [0.03, 11.44, 4.7], "O86": [2.13, 1.19, 6.27], "O87": [9.39, 4.31, 8.99], "O88": [8.77, 10.33, 5.52], "O89": [4.69, 8.92, 11.06], "Si90": [6.05, 2.67, 0.9], "Si91": [6.94, 7.57, 4.78], "Si92": [3.15, 5.83, 10.78], "Si93": [0.77, 11.64, 6.05], "Si94": [3.35, 6.64, 1.99], "Si95": [10.51, 0.91, 8.72], "Si98": [6.14, 1.54, 5.25], "Si99": [3.32, 2.3, 6.08], "Si100": [2.51, 9.17, 6.2], "Si101": [3.33, 1.89, 2.12], "Si102": [3.76, 9.36, 0.78], "Si104": [1.37, 1.45, 11.54], "Si105": [9.4, 8.91, 5.91], "Si107": [7.74, 8.47, 10.57], "Ta110": [6.4, 6.06, 0.5]}}, {"charge": "0", "unpaired_electrons": 2, "carriers": "on or beside the defect", "formation_energy_in_r2scan_ev": 6.18, "bonds_of_the_added_Ta": "O at 2.10, O at 2.15, O at 2.17, O at 2.19, O at 2.22, O at 2.27 Å", "atoms_with_most_spin": [{"atom": "Ta110", "spin": 1.47}], "other_minima": [{"uncorrected_energy_over_this_in_hse06_ev": 0.18, "unpaired_electrons": 0}, {"uncorrected_energy_over_this_in_hse06_ev": 0.43, "unpaired_electrons": 0}], "unpaired_electrons_tried_in_either_method": [0, 2], "starts": {"HSE06": 3, "r²SCAN": 18}, "largest_force_ev_per_angstrom": 0.025, "relaxed_positions_of_atoms_that_moved_over_0.15_angstrom": {"La1": [4.91, 4.33, 3.62], "La3": [4.44, 10.36, 3.92], "La6": [7.54, 11.03, 7.85], "La8": [0.87, 4.5, 2.28], "La9": [8.61, 6.49, 8.21], "La10": [9.55, 0.42, 11.73], "La16": [12.44, 11.31, 2.41], "La17": [9.07, 5.57, 3.89], "La19": [8.33, 10.58, 3.17], "O21": [6.45, 4.1, 1.56], "O23": [6.36, 8.86, 4.12], "O25": [8.44, 10.2, 5.81], "O28": [11.81, 0.71, 7.6], "O29": [7.07, 8.39, 8.81], "O30": [4.7, 5.64, 10.88], "O31": [4.43, 1.62, 5.23], "O32": [2.63, 1.4, 0.71], "O34": [11.99, 9.08, 2.31], "O36": [2.94, 3.36, 2.5], "O40": [1.76, 1.58, 9.96], "O42": [6.77, 6.16, 4.15], "O43": [0.1, 0.73, 0.33], "O46": [9.27, 1.28, 7.57], "O49": [7.12, 7.82, -0.25], "O53": [2.43, 4.83, 9.72], "O54": [4.81, 5.99, 1.94], "O57": [9.3, 10.03, 1.14], "O59": [8.18, 7.58, 5.74], "O62": [7.74, 10.21, 10.49], "O63": [10.68, 1.86, 9.78], "O65": [5.74, 7.35, 6.3], "O66": [2.42, 6.04, 0.69], "O67": [11.02, 6.36, 3.01], "O71": [7.33, 5.1, 10.15], "O75": [2.83, 0.69, 3.15], "O79": [10.08, 10.72, 8.94], "O80": [7.24, 1.52, 0.85], "O82": [2.44, 6.18, 3.23], "O83": [5.34, 2.39, 11.25], "O84": [0.13, 10.95, 4.62], "O86": [2.18, 0.88, 6.16], "O87": [9.39, 4.26, 8.83], "O88": [9.61, 8.73, 3.95], "O89": [4.75, 8.93, 11.0], "Si90": [6.08, 2.66, 1.0], "Si91": [6.69, 7.55, 4.95], "Si92": [3.09, 5.85, 10.77], "Si94": [3.32, 6.6, 1.98], "Si95": [10.48, 0.87, 8.54], "Si105": [9.24, 8.84, 5.53], "Si107": [7.85, 8.58, 10.28], "Ta110": [6.38, 6.0, 0.46]}}, {"charge": "−1", "unpaired_electrons": 1, "carriers": "on or beside the defect", "lowest_of_the_charges_tried_at_fermi_levels": "above 4.78 eV", "formation_energy_in_r2scan_ev": 10.2, "correction_included_in_hse06_ev": 0.2, "bonds_of_the_added_Ta": "O at 2.00, O at 2.05, O at 2.15, O at 2.22, O at 2.30, O at 2.54, Si at 2.87 Å", "atoms_with_most_spin": [{"atom": "Ta110", "spin": 0.8}], "other_minima": [{"uncorrected_energy_over_this_in_hse06_ev": 0.33, "unpaired_electrons": 3, "carriers": "some trapped elsewhere in the film"}], "unpaired_electrons_tried_in_either_method": [1, 3], "starts": {"HSE06": 2, "r²SCAN": 19}, "largest_force_ev_per_angstrom": 0.015, "relaxed_positions_of_atoms_that_moved_over_0.15_angstrom": {"La1": [5.01, 4.25, 3.59], "La2": [4.68, 8.37, 8.57], "La3": [4.45, 10.03, 3.66], "La5": [5.23, 3.68, 9.23], "La6": [7.51, 11.06, 7.85], "La8": [0.89, 4.46, 2.3], "La9": [8.6, 6.49, 8.25], "La10": [9.51, 0.44, 11.74], "La14": [10.58, 8.04, 0.92], "La16": [12.54, 11.31, 2.43], "La17": [9.16, 5.6, 3.87], "La19": [8.21, 10.46, 3.1], "O20": [5.37, 9.95, 1.47], "O21": [6.32, 4.2, 1.25], "O22": [2.93, 7.31, 10.13], "O23": [6.48, 8.77, 4.12], "O25": [8.44, 10.21, 5.79], "O27": [2.96, 9.41, 0.32], "O28": [11.82, 0.94, 7.53], "O29": [7.2, 8.45, 8.72], "O30": [4.67, 5.43, 10.87], "O31": [4.43, 1.96, 5.11], "O32": [2.61, 1.35, 0.72], "O34": [12.03, 9.12, 2.3], "O35": [10.59, 8.62, 6.43], "O36": [2.96, 3.28, 2.56], "O38": [2.41, 9.67, 9.38], "O40": [1.74, 1.53, 9.95], "O42": [6.85, 6.07, 4.22], "O43": [0.09, 0.7, 0.35], "O45": [3.69, 8.23, 2.25], "O46": [9.26, 1.29, 7.59], "O48": [12.41, 8.46, 10.93], "O49": [7.2, 7.74, -0.4], "O51": [6.77, 2.96, 4.62], "O53": [2.33, 4.81, 9.79], "O54": [4.73, 5.92, 2.01], "O57": [9.31, 10.0, 1.12], "O58": [2.49, 7.7, 7.11], "O59": [8.25, 7.57, 5.8], "O60": [10.72, 5.55, 0.13], "O63": [10.65, 1.87, 9.8], "O66": [2.43, 6.2, 0.7], "O67": [11.09, 6.37, 2.94], "O69": [6.25, 0.32, 4.25], "O70": [5.01, 1.94, 1.92], "O72": [6.86, 4.96, 7.2], "O73": [2.51, 8.98, 4.69], "O75": [3.01, 0.56, 3.07], "O76": [1.38, 10.05, 6.8], "O77": [2.32, 3.55, 5.36], "O80": [7.19, 1.61, 0.64], "O81": [5.24, -0.19, 9.08], "O82": [2.34, 6.16, 3.26], "O83": [5.19, 2.37, 11.09], "O84": [0.17, 11.04, 4.62], "O86": [2.24, 0.95, 6.11], "O87": [9.34, 4.3, 8.89], "O88": [9.63, 8.71, 3.96], "O89": [5.14, 8.92, 10.69], "Si90": [6.01, 2.71, 0.79], "Si91": [6.78, 7.48, 4.99], "Si92": [3.09, 5.82, 10.78], "Si93": [0.86, 11.41, 5.98], "Si94": [3.3, 6.68, 2.09], "Si100": [2.65, 9.06, 6.29], "Si101": [3.37, 1.81, 2.11], "Si102": [4.6, 8.67, 0.67], "Si103": [2.21, 8.71, 10.68], "Si105": [9.29, 8.88, 5.55], "Si107": [7.9, 8.64, 10.23], "Ta110": [6.13, 6.25, 0.42]}}]}